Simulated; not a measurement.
{"material": "amorphous SiO₂/largely crystalline HfO₂ with an oxide layer of 75% Li and 25% Dy", "family": "dipole layers between amorphous silica and largely crystalline hafnia", "design": {"dopant": "Li", "codopant": "Dy", "share": 25}, "added_cations_1e14_per_cm2": {"Dy": 1.81, "Li": 5.44}, "method": "Learned potentials made this structure. NEP89 quenched the two films, and PET-MAD relaxed them, and then, with every mass set to 25 u, melted the middle of the stack at 5000 K, held it at 3200 K for 4.5 ps, cooled it to 1400 K in 9 ps and then to 100 K, and relaxed it. r²SCAN in our DFT code at 500 eV (PAW, Γ point, dipole correction) then relaxed it for up to 12 steps, towards 0.12 eV/Å. Atoms tagged 0 stayed where the potentials put them, and those tagged 2 moved as one body. The undoped stacks' and crystalline oxides' values were calculated beforehand in our DFT code, with the same PAW files. A threshold shift is the vacuum step of a blank, which is the same stack with a layer of HfO₂, less this stack's. The learned potential is poor for open 4f shells, so it melted Y in place of Dy, and only the DFT relaxation tells the two apart. There Dy is trivalent, with its 4f electrons held in the core, so their levels are left out of the gap.", "check_against_measurements": "This method missed its check: for six elements, differences between mean shifts were 0.32 V off, where 0.25 was allowed and predicting no change gives 0.44. That supports a large change's direction, and not its size. The other quantities are unchecked. Measured with Dy alone, in other stacks: about −0.25 V from a 1 nm cap, of which an unknown share reached the interface (Van Elshocht et al., Journal of Vacuum Science and Technology B 27, 209, 2009). No measured shift was compared for Li.", "limits": "There is no silicon channel, gate metal or fixed charge, and the layer was put at the interface by hand. The potentials have no explicit long-range electrostatics. PET-MAD's energies favour large dipoles more than r²SCAN's do, so it probably exaggerates differences between layers. The slab's free faces can set its gap. The melt's height is fixed by an assumed volume for each oxide, which the added thickness mostly repeats.", "note": "This is one small glass. Its step scatters from glass to glass by 0.6 to 1.2 V, depending on the layer, so only the mean of many is a prediction. A state's shares are as our DFT code divides it among the atoms, and another division would give other shares.", "caution": "Some of these results are doubtful; see the notes after them.", "zero_of_the_shifts": "The blank only adds HfO₂ to HfO₂, which should shift nothing, yet its vacuum step lies 0.26 ± 0.05 V from that of the stack with no layer, for an unknown cause. So the zero of these shifts is unsure by about that much, and those from the blank were mostly more negative than the measured ones.", "threshold_shift_of_all_cells_V": {"mean": -0.707, "standard_error": 0.075, "cells": 128, "mean_from_the_stack_with_no_layer": -0.443}, "r2SCAN": {"vacuum_step_hafnia_less_silica_eV": 0.248, "slab_gap_eV": 3.839, "highest_filled_state_shares": {"O": 0.95, "Si": 0.0, "Hf": 0.05, "Li": 0.0, "Dy": 0.0}, "lowest_empty_state_shares": {"O": 0.64, "Si": 0.23, "Hf": 0.07, "Li": 0.03, "Dy": 0.02}, "threshold_shift_V": -1.044, "largest_force_left_eV_per_angstrom": 0.087, "dopants": {"Dy": {"effective_coordination_number": 5.08, "oxygen_bond_angstrom": 2.246, "share_of_its_oxygens_on_Si": 0.45, "share_of_its_oxygens_on_Hf": 0.73}, "Li": {"effective_coordination_number": 3.21, "oxygen_bond_angstrom": 1.91, "share_of_its_oxygens_on_Si": 0.82, "share_of_its_oxygens_on_Hf": 0.35}}, "Si_O_Si_bridges": 42, "oxygens_on_one_Si": 14, "O_O_bonds": 0}, "structure_from_the_learned_potentials": {"cell_angstrom": [10.5, 10.5, 27.0], "elements": "O Si O O Si O O O Si O O O Si Si O O Si O O Si Si Si O O O O O O O Si Si O O Si O Si Si O Si O O O O O O O Si O O Si O Si O Si O Si O O O Si O O O Si O O Si Si O O O O O O Hf O O Hf O Hf O Hf O O Hf O O O O O O Hf O O Hf Hf O O Hf O Hf O O O O O O Hf Hf Hf O Hf O Hf Hf O Hf O O O O Hf O O O Hf Hf O O Hf O O O Hf O O Hf O O O Hf O O O Li O O O Li Li Dy Li O Li O O Dy Li", "tags": "11101001111001111000000001101101110011010000100011111010011010010000101122212222121121212211212111112211211111222112112211221221122212111222122111111111111111", "positions_angstrom": [[0.739, 4.913, 12.15], [0.042, 7.997, 11.276], [5.906, 6.067, 8.964], [5.727, 4.44, 7.11], [4.977, 9.425, 14.987], [9.86, 3.636, 5.71], [4.069, 10.345, 7.448], [7.342, 7.926, 10.078], [5.238, 4.439, 14.911], [6.954, 3.882, 9.517], [0.284, 6.092, 14.373], [3.89, 1.062, 5.106], [5.192, 7.603, 5.894], [5.986, 1.022, 10.681], [1.017, 4.526, 9.626], [3.131, 5.952, 9.079], [1.476, 6.006, 9.163], [2.062, 2.992, 5.459], [9.553, 6.292, 5.868], [6.739, 4.906, 8.267], [4.602, 10.347, 5.903], [10.162, 10.208, 6.336], [0.714, 2.523, 7.646], [4.682, 3.587, 5.022], [3.867, 2.398, 7.364], [3.642, 9.8, 14.156], [2.369, 3.152, 11.295], [0.279, 1.008, 5.538], [8.794, 2.113, 8.745], [8.487, 8.608, 9.192], [3.622, 2.554, 5.745], [0.985, 7.172, 10.216], [4.722, 1.624, 11.561], [5.917, 8.264, 10.787], [6.201, 0.14, 6.071], [4.479, 6.776, 8.738], [10.036, 5.647, 12.994], [0.563, 1.943, 10.042], [4.22, 1.172, 8.39], [3.114, 1.283, 9.584], [7.399, 4.626, 5.134], [4.439, 8.884, 5.196], [8.222, 4.952, 7.581], [5.248, 6.187, 5.099], [5.66, 1.226, 9.098], [1.017, 6.368, 7.575], [5.783, 4.693, 5.517], [9.318, 7.638, 8.204], [10.229, 0.397, 14.091], [0.539, 3.463, 11.063], [2.428, 0.681, 12.265], [3.073, 1.714, 11.208], [0.842, 8.796, 12.46], [8.778, 4.847, 6.034], [5.954, 9.934, 11.116], [7.301, 9.563, 6.573], [8.658, 9.953, 5.795], [4.988, 5.364, 16.295], [9.536, 6.948, 12.113], [10.303, 7.266, 6.959], [7.38, 1.795, 10.976], [10.142, 0.188, 7.89], [4.367, 7.405, 7.264], [8.172, 2.913, 10.014], [7.586, 9.566, 8.176], [0.325, 8.695, 6.305], [10.347, 1.604, 8.657], [0.586, 2.57, 6.03], [9.324, 3.747, 10.736], [6.732, 8.081, 6.171], [9.592, 9.013, 10.369], [4.658, 8.054, 9.758], [8.753, 9.503, 19.964], [5.254, 6.78, 20.163], [1.754, 8.254, 21.549], [5.447, 0.03, 16.118], [3.495, 1.858, 21.973], [0.0, 0.418, 20.443], [5.247, 4.25, 19.966], [0.0, 5.666, 20.45], [10.463, 8.115, 18.03], [5.256, 8.253, 21.553], [3.49, 5.452, 18.371], [9.046, 8.149, 15.905], [7.001, 0.416, 20.45], [3.556, 8.1, 18.122], [6.999, 1.856, 21.978], [0.023, 5.404, 18.248], [0.004, 9.549, 21.916], [1.751, 6.779, 20.161], [8.77, 2.724, 16.109], [8.755, 4.108, 17.815], [1.75, 1.53, 20.157], [6.294, 5.3, 14.062], [8.748, 3.002, 21.554], [1.604, 10.151, 13.74], [3.472, 0.057, 18.322], [5.786, 7.323, 12.044], [7.032, 1.542, 16.393], [1.487, 10.486, 16.005], [1.748, 3.002, 21.55], [7.007, 9.549, 21.926], [6.911, 0.226, 18.269], [8.744, 5.501, 16.397], [3.503, 7.11, 21.973], [3.865, 4.211, 14.14], [6.992, 2.828, 17.958], [5.278, 3.99, 17.876], [1.867, 3.99, 17.918], [3.405, 6.705, 16.74], [10.5, 1.855, 21.974], [3.501, 5.667, 20.448], [8.752, 6.78, 20.162], [9.407, 2.443, 13.928], [1.798, 9.352, 17.784], [8.75, 1.533, 20.16], [10.457, 6.702, 16.489], [0.638, 2.677, 15.106], [3.506, 9.552, 21.924], [0.005, 7.107, 21.977], [8.687, 0.167, 16.418], [10.494, 1.302, 16.557], [5.259, 9.5, 19.968], [5.251, 1.529, 20.164], [6.987, 5.288, 18.361], [8.754, 8.253, 21.55], [7.0, 5.665, 20.451], [1.775, 7.814, 16.263], [6.241, 9.221, 14.008], [3.5, 0.416, 20.447], [6.991, 4.298, 21.927], [1.757, 9.501, 19.963], [7.697, 1.301, 14.272], [5.248, 3.004, 21.552], [6.92, 8.205, 17.797], [0.091, 0.16, 18.276], [5.237, 9.4, 17.925], [8.742, 4.252, 19.969], [7.005, 7.106, 21.978], [1.748, 4.251, 19.967], [8.687, 9.156, 17.83], [10.493, 4.298, 21.923], [3.496, 4.301, 21.924], [5.796, 3.115, 15.722], [6.496, 5.612, 12.213], [3.54, 2.978, 17.701], [4.757, 8.03, 15.799], [0.18, 2.561, 12.463], [5.805, 7.228, 13.856], [2.1, 3.097, 8.95], [8.402, 9.676, 14.397], [7.126, 6.548, 17.022], [1.906, 5.194, 16.266], [7.937, 5.005, 14.84], [8.969, 4.482, 13.441], [0.184, 2.842, 17.855], [1.777, 4.219, 14.11], [4.758, 10.343, 12.679]]}, "structure_after_r2SCAN": {"cell_angstrom": [10.5, 10.5, 27.0], "elements": "O Si O O Si O O O Si O O O Si Si O O Si O O Si Si Si O O O O O O O Si Si O O Si O Si Si O Si O O O O O O O Si O O Si O Si O Si O Si O O O Si O O O Si O O Si Si O O O O O O Hf O O Hf O Hf O Hf O O Hf O O O O O O Hf O O Hf Hf O O Hf O Hf O O O O O O Hf Hf Hf O Hf O Hf Hf O Hf O O O O Hf O O O Hf Hf O O Hf O O O Hf O O Hf O O O Hf O O O Li O O O Li Li Dy Li O Li O O Dy Li", "tags": "11101001111001111000000001101101110011010000100011111010011010010000101122212222121121212211212111112211211111222112112211221221122212111222122111111111111111", "positions_angstrom": [[0.764, 4.971, 11.922], [0.065, 8.002, 11.208], [5.91, 6.068, 8.97], [5.727, 4.44, 7.11], [5.174, 9.289, 14.696], [9.86, 3.636, 5.71], [4.069, 10.345, 7.448], [7.332, 7.978, 10.104], [5.288, 4.26, 14.583], [6.946, 3.875, 9.509], [0.422, 6.067, 14.148], [3.89, 1.062, 5.106], [5.192, 7.603, 5.894], [6.003, 1.027, 10.64], [0.992, 4.513, 9.502], [3.145, 5.935, 9.074], [1.488, 6.0, 9.133], [2.062, 2.992, 5.459], [9.553, 6.292, 5.868], [6.739, 4.906, 8.267], [4.602, 10.347, 5.903], [10.162, 10.208, 6.336], [0.714, 2.523, 7.646], [4.682, 3.587, 5.022], [3.867, 2.398, 7.364], [3.801, 9.626, 13.895], [2.447, 3.234, 11.127], [0.279, 1.008, 5.538], [8.796, 2.121, 8.69], [8.484, 8.613, 9.192], [3.622, 2.554, 5.745], [1.01, 7.19, 10.149], [4.771, 1.731, 11.473], [5.866, 8.28, 10.756], [6.201, 0.14, 6.071], [4.479, 6.776, 8.738], [10.085, 5.636, 12.837], [0.574, 1.936, 10.026], [4.22, 1.172, 8.39], [3.117, 1.256, 9.563], [7.399, 4.626, 5.134], [4.439, 8.884, 5.196], [8.222, 4.952, 7.581], [5.248, 6.187, 5.099], [5.678, 1.231, 9.054], [1.017, 6.368, 7.575], [5.783, 4.693, 5.517], [9.318, 7.638, 8.204], [10.39, 0.432, 13.934], [0.565, 3.501, 10.96], [2.558, 0.719, 12.211], [3.122, 1.791, 11.15], [0.869, 8.795, 12.377], [8.778, 4.847, 6.034], [5.869, 9.95, 11.088], [7.301, 9.563, 6.573], [8.658, 9.953, 5.795], [5.025, 5.222, 15.929], [9.544, 6.962, 12.012], [10.303, 7.266, 6.959], [7.422, 1.749, 10.911], [10.142, 0.188, 7.89], [4.367, 7.405, 7.264], [8.175, 2.899, 9.973], [7.586, 9.566, 8.176], [0.325, 8.695, 6.305], [10.347, 1.604, 8.657], [0.586, 2.57, 6.03], [9.334, 3.713, 10.689], [6.732, 8.081, 6.171], [9.61, 9.041, 10.33], [4.645, 8.104, 9.677], [8.872, 9.381, 19.647], [5.372, 6.658, 19.846], [1.873, 8.133, 21.232], [5.579, -0.058, 15.794], [3.614, 1.737, 21.656], [0.119, 0.296, 20.126], [5.365, 4.129, 19.65], [0.119, 5.545, 20.133], [10.58, 7.996, 17.736], [5.374, 8.132, 21.236], [3.606, 5.324, 18.057], [9.219, 8.064, 15.577], [7.12, 0.294, 20.133], [3.664, 7.964, 17.878], [7.118, 1.734, 21.661], [0.144, 5.286, 17.937], [0.122, 9.428, 21.599], [1.87, 6.658, 19.844], [8.886, 2.61, 15.85], [8.852, 4.006, 17.524], [1.869, 1.409, 19.84], [6.324, 5.127, 13.708], [8.866, 2.881, 21.237], [1.733, 10.097, 13.674], [3.606, -0.065, 17.988], [5.632, 7.247, 11.915], [7.133, 1.406, 16.114], [1.655, 10.424, 15.748], [1.866, 2.88, 21.233], [7.125, 9.428, 21.609], [7.017, 0.108, 17.953], [8.851, 5.411, 16.106], [3.622, 6.988, 21.656], [3.938, 3.947, 13.805], [7.091, 2.713, 17.659], [5.373, 3.877, 17.557], [1.964, 3.876, 17.596], [3.517, 6.604, 16.458], [10.619, 1.734, 21.657], [3.62, 5.545, 20.131], [8.871, 6.659, 19.845], [9.486, 2.409, 13.782], [1.943, 9.229, 17.515], [8.869, 1.411, 19.844], [10.59, 6.593, 16.211], [0.781, 2.656, 14.964], [3.624, 9.431, 21.607], [0.123, 6.986, 21.66], [8.807, 0.055, 16.124], [10.607, 1.208, 16.311], [5.377, 9.379, 19.651], [5.37, 1.407, 19.847], [7.08, 5.181, 18.031], [8.873, 8.132, 21.234], [7.119, 5.544, 20.134], [1.912, 7.752, 15.964], [6.494, 8.992, 13.832], [3.619, 0.295, 20.13], [7.11, 4.177, 21.61], [1.876, 9.38, 19.646], [7.832, 1.204, 13.988], [5.366, 2.882, 21.235], [7.07, 8.096, 17.495], [0.216, 0.03, 17.977], [5.354, 9.266, 17.606], [8.861, 4.131, 19.652], [7.124, 6.984, 21.661], [1.867, 4.129, 19.65], [8.819, 9.047, 17.528], [10.612, 4.176, 21.607], [3.615, 4.18, 21.608], [5.925, 2.994, 15.415], [6.068, 5.444, 11.884], [3.638, 2.869, 17.372], [4.906, 7.965, 15.615], [0.385, 2.643, 12.399], [6.058, 7.077, 13.673], [2.14, 3.095, 8.935], [8.607, 9.566, 14.099], [7.303, 6.456, 16.751], [2.018, 5.127, 15.968], [7.926, 4.928, 14.592], [9.073, 4.446, 13.304], [0.268, 2.723, 17.628], [1.84, 4.124, 13.827], [4.401, 10.458, 12.398]]}, "notes_on_the_results": {"known_limit": "Where our DFT code holds a lanthanide's 4f shell in the core, it uses pslibrary's PAW files with an added f projector. That projector was set by agreement with VASP, so a repeat in VASP isn't wholly independent. "}, "run_times": ["melt and quench of 2 cells with the learned potential PET-MAD, 64 runs (158 atoms): 2,567 to 4,824 s each on 4 vCPUs (AMD EPYC, Intel Xeon).", "r²SCAN relaxation in our DFT code, 128 runs (158 atoms): 110 to 700 s each on 16 vCPUs (AMD EPYC, Intel Xeon).", "HSE06 single point in our DFT code, 4 runs (158 atoms): 462 to 659 s each on 16 vCPUs (AMD EPYC)."]}